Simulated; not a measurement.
{"formula": "Cu3MnS4", "space_group": "P-43m", "property": "altermagnetism and spin splitting", "method": {"name": "r²SCAN", "program": "dft", "known_error": "Its classing of a given order agreed with a second analysis for all 137 antiferromagnets in our tests, so it is as sure as the calculated order and structure."}, "notes": ["The remaining notes are on the crystal's structure and ground state.", "r²SCAN can choose the wrong magnetic order, or give one to a crystal that really has none."], "caution": "The crystal's structure or ground state is in some doubt; see the notes after the results.", "structure": {"cell": {"a": 5.402}, "sites": [["Cu", "3c", 0, 0.5, 0.5], ["Mn", "1b", 0.5, 0.5, 0.5], ["S", "4e", 0.2673, 0.2673, 0.2673]], "relaxed_in": "r²SCAN", "starting_structure": "a calculated one, made by putting other elements into a structure from the Materials Project or the Crystallography Open Database and relaxing it with the learned potential PET-OMat"}, "values": {"is_altermagnet": false, "largest_spin_moment_within_a_sphere_μB": 2.29}, "ground_state": {"method": "r²SCAN", "program": "dft", "energy_above_hull_meV_per_atom": 38, "magnetic_order": "antiferromagnetic"}, "notes_on_the_results": {"notes": ["In the calculated order, spins are opposed in 1/3 of the Mn–Mn pairs at 5.40 Å and in 2/3 at 7.64 Å. The real crystal's pattern can be another.", "It isn't an altermagnet, since a translation takes one spin's atoms to the other's, which makes the two spins' bands the same at every k-point. None of the orders that were searched is one.", "The remaining notes are on the crystal's structure and ground state.", "Another structure of this formula, one built by analogy in space group I-42m, lies 23 meV per atom below the crystal.", "Without a U, the gap in r²SCAN of a compound with moments on an open d shell can be several times too narrow."]}}